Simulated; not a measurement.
{"formula": "BaSeO3", "space_group": "Pnma", "property": "electronic permittivity and Born charges", "method": {"name": "HSE06 perturbation theory, with the ions held, on the structure from r²SCAN", "program": "dft", "known_error": "In our tests of HSE06 on 19 crystals without moments, the electronic permittivity was typically 2% from the measured one, and at worst 35% too low."}, "notes": ["The indices and the reflectance, at normal incidence, hold well below the gap and above the vibrations, and the polarisability is by Clausius and Mossotti's relation. A single permittivity is a mean over directions, and the single index and the reflectance follow from the mean electronic permittivity. The principal indices are listed lowest first, and the birefringence is their spread.", "Tensors have x along a and y in the plane of a and b, and a Born tensor is that of the atom at its site's listed position, with a row for each direction of the field. An element's sites are numbered in the structure's order.", "The structure's stability wasn't tested in HSE06.", "The remaining notes are on the crystal's structure and ground state.", "The gap in r²SCAN is typically 20 to 30% too narrow, by our tests."], "values": {"electronic_permittivity": 3.08, "refractive_index": 1.76, "principal_refractive_indices": [1.726, 1.762, 1.779], "birefringence": 0.053, "reflectance_below_the_gap": 0.075, "electronic_polarisability_Å3_per_formula_unit": 8.56, "electronic_permittivity_tensor": [[2.98, 0, 0], [0, 3.16, 0], [0, 0, 3.11]], "born_charges_e": [{"site": "Ba", "mean": 2.73, "tensor": [[2.75, 0, 0.06], [0, 2.66, 0], [-0.04, 0, 2.77]]}, {"site": "Se", "mean": 2.36, "tensor": [[1.91, 0, -0.64], [0, 2.81, 0], [-0.53, 0, 2.37]]}, {"site": "O1", "mean": -1.67, "tensor": [[-1.29, 0, 0.66], [0, -1.28, 0], [0.13, 0, -2.45]]}, {"site": "O2", "mean": -1.71, "tensor": [[-1.69, 0.25, -0.03], [0.71, -2.1, 0.06], [-0.22, 0.29, -1.34]]}]}, "structure": {"cell": {"a": 13.129, "b": 5.657, "c": 4.711}, "sites": [["Ba", "4c", 0.1461, 0.25, 0.0324], ["Se", "4c", 0.419, 0.25, 0.9977], ["O", "4c", 0.4408, 0.25, 0.6417], ["O", "8d", 0.1616, 0.5169, 0.5361]], "relaxed_in": "r²SCAN", "starting_structure": "a calculated one from the Alexandria database"}, "ground_state": {"method": "r²SCAN", "program": "dft", "energy_above_hull_meV_per_atom": 0, "magnetic_order": "none"}, "run_times": {"this_property": ["HSE06 single point (20 atoms, 8 k-points): 12 s on 16 vCPUs (Intel Xeon).", "HSE06 DFPT permittivity and Born charges with their ground state (20 atoms, 8 k-points, further k-points of its own for the field's response): 86 s on 16 vCPUs (Intel Xeon).", "Together these used 26 vCPU-minutes."]}}